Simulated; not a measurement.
{"formula": "YI2F", "space_group": "Immm", "property": "relaxed structure and formation energy", "method": {"name": "r²SCAN+rVV10", "program": "our DFT code", "known_error": "On layered crystals in our tests, it missed measured formation enthalpies by 0.08 eV per atom and volumes by 1.9% on average. Its competing phases and elements may have used any of our builds. Put on one zero, their energies agreed within 0.13 meV per atom in nine of ten, but about one magnetic run in fifty ended in another state."}, "notes": ["A learned potential took the relaxation's first steps, and DFT finished it. No distortion of lower symmetry was looked for, except any that an order of spins or orbitals brings, so the crystal may be unstable against one.", "The values with spin–orbit coupling rest on a further run, with no atom moved. All the others leave it out. In our tests on six compounds, our DFT code and VASP differed by 0.01 eV per atom on average in the coupling's effect on the formation energy.", "The hull is built from a list of measured and predicted phases of these elements, in the same method. Most of those were relaxed by a learned potential and then loosely by DFT, which in a few left the potential's cell as it was.", "In our tests the cohesive energies of 22 transition metals missed by 0.4 eV per atom on average, and a compound carries its elements' errors in proportion.", "The formation energy is relative to hcp Y (ferromagnetic in r²SCAN+rVV10, unlike the real metal; the moments lower that metal by about 40 meV per Y atom), solid I₂ and F₂ molecules.", "Our list of phases has no other structure of this formula, so none was compared.", "The gap of a halide in r²SCAN+rVV10 is typically 25 to 35% too narrow, by our tests.", "With spin–orbit coupling a gap in r²SCAN+rVV10 is usually too narrow, so it needn't be nearer the real one than the gap without."], "values": {"formation_energy_eV_per_atom": -2.551, "energy_above_hull_meV_per_atom": 46, "cohesive_energy_eV_per_atom": 4.58, "band_gap_eV": 2.72, "gap_is_direct": false, "least_direct_gap_eV": 2.94, "density_g_per_cm3": 4.44, "volume_Å3_per_atom": 33.79, "magnetic_order": "none", "formation_energy_with_spin_orbit_eV_per_atom": -2.538, "band_gap_with_spin_orbit_eV": 2.61, "least_direct_gap_with_spin_orbit_eV": 2.83, "dimensions_of_bonding": 2, "is_polar": false, "nearest_neighbours_Å": {"Y–F": 2.16, "Y–I": 3.03}, "neighbours": {"Y": "2 F at 2.16 Å (180° apart) and 4 I at 3.03 Å [YF₂I₄ octahedron]", "I": "2 Y at 3.03 Å (91° apart)", "F": "2 Y at 2.16 Å (180° apart)"}, "lowest_mixture_of_other_formulas": [{"formula": "YI3", "space_group": "R-3", "share_of_atoms": 0.667, "formation_energy_eV_per_atom": -1.624, "structure_is_from": "the Materials Project"}, {"formula": "YF3", "space_group": "Pnma", "share_of_atoms": 0.333, "formation_energy_eV_per_atom": -4.542, "structure_is_from": "the Materials Project"}], "energy_above_that_mixture_meV_per_atom": 46}, "structure": {"cell": {"a": 4.318, "b": 4.319, "c": 14.493}, "sites": [["Y", "2a", 0, 0, 0], ["I", "4j", 0.5, 0, 0.1472], ["F", "2d", 0.5, 0, 0.5]], "relaxed_in": "r²SCAN+rVV10", "before_relaxation": {"source": "a calculated one from the Alexandria database", "space_group": "Immm", "cell": {"a": 4.36, "b": 4.389, "c": 16.111}, "sites": [["Y", "2a", 0, 0, 0], ["I", "4j", 0.5, 0, 0.1331], ["F", "2d", 0.5, 0, 0.5]]}}, "notes_on_the_results": {"notes": ["Through its 4 I and 2 F, Y shares edges with 2 Y, and corners with 2 Y (Y–F–Y 180°).", "The strongest bonds, judged by their lengths, form layers, and the shortest contact between those is I–I at 4.27 Å.", "No moments survive from a start with parallel spins.", "The band gap is indirect, from a point near k = (0.41, 0, 1) to the zone-boundary point k = (0, 0, 1). The least direct gap lies at the zone-boundary point k = (0, 0, 1). Here k is in the reciprocal axes of the conventional cell."]}, "run_times": {"relaxation_and_ground_state": ["The learned potential PET-MAD, first guess at the structure, which DFT may not use (4 atoms): 11 s on 4 vCPUs (AMD EPYC).", "Our DFT code, r²SCAN+rVV10 single point, 2 runs (4 atoms): 6 s (48 k-points) and 10 s (64 k-points, spin-polarised) on 4 vCPUs (Intel Xeon).", "Our DFT code, r²SCAN+rVV10 relaxation, 2 runs (4 atoms): 15 s (64 k-points, 7 steps) and 16 s (288 k-points, 2 steps) on 4 vCPUs (Intel Xeon).", "Our DFT code, r²SCAN+rVV10 single point with band energies, 2 runs (4 atoms, 64 k-points): 5 s (bands at 17 k-points) and 8 s (bands at 94 k-points) on 4 vCPUs (Intel Xeon).", "Our DFT code, r²SCAN+rVV10+SOC single point with band energies (4 atoms, 48 k-points, bands at 11 k-points): 16 s on 4 vCPUs (Intel Xeon).", "Our DFT code, r²SCAN+rVV10+SOC single point with band energies (4 atoms, 48 k-points, with a search for the band edges over many further k-points): 11 s on 16 vCPUs (Intel Xeon).", "Together these used 8.7 vCPU-minutes."]}}